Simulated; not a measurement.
{"fragment": "CH3C(O)2CHC(CH3)O", "formula": "C5H7O3", "face": "Rh(111)", "about": "Part of a network of reactions for the thermal atomic layer deposition of Rh on itself. The slab was cut from the crystal at rev-vdW-DF2's lattice (a = 3.811 Å), and is 6.6 Å thick, with its lowest 50% of atoms held. In rev-vdW-DF2's tests of this slab with Cl, CO and an adatom, a finer k-mesh than the energies' moved an energy of adsorption by up to 0.01 eV (0.6%), a wider cell (where the site was the same) by 0.04 eV (2.1%), and more held layers by 0.06 eV (3.0%), where the percentages are of those energies' mean size. The clean slab has no moment in rev-vdW-DF2, but r²SCAN+rVV10 has a magnetic state that is 3 meV an atom lower, which isn't used.", "method": "Plane-wave PAW DFT. rev-vdW-DF2 made the structures and vibrations, from starts that learned potentials proposed, and r²SCAN+rVV10, optB88-vdW and RPBE are single points on those structures. optB88-vdW is close kin to rev-vdW-DF2, so their agreement shows little, and RPBE has no dispersion, so it binds large fragments too weakly. A star marks what is adsorbed. Each fragment is alone in its cell on a clean face, where a film that grows is crowded and rough. Energies are electronic, with no zero-point energy unless they say so. The slab is Rh64, with its lowest 32 atoms held, in a cell of 1.01 nm² by 25 Å, with a dipole correction. Its k-mesh is 2×2 shifted for structures and 3×3 shifted for energies, which are extrapolated from a Gaussian smearing of 0.2 eV. Each energy had a search for lower electronic states. rev-vdW-DF2's also tested for a magnet, and the other methods have spin only where it found one. Free molecules and solids were relaxed in rev-vdW-DF2 too, in cells and meshes of their own, and each method has one cutoff for them and the slab. Atoms count as bonded within 1.22 times the sum of their covalent radii plus 0.1 Å, and hollows of different stacking aren't told apart. Wavenumbers are with the slab held still, so by the reduced mass the stretch of a bond to one of its atoms is too low, by up to about half where that atom is much the lighter.", "search": "The learned potential PET-MAD relaxed 64 starts, which were made by docking it at random sites. It then tried 32 changes to the lowest. Another learned potential relaxed 96 more starts. DFT relaxed 5 of the proposed structures.", "known_errors": ["Against 9 binding energies of H, O and small molecules on Ru, Rh and Ir, derived from measurements, the mean absolute error was 0.33 eV (29% of the mean size) in rev-vdW-DF2, 0.49 (43%) in r²SCAN+rVV10, 0.33 (29%) in optB88-vdW and 0.29 (25%) in RPBE. In rev-vdW-DF2, all of them were too strong. RPBE's error is mostly that of NH₃ and two alkanes, which it binds too weakly or not at all. In rev-vdW-DF2, 7 differences between them of over 0.2 eV (0.61 on average) were 25% off, and 100% had the right sign. So rev-vdW-DF2 missed our pass mark (0.2 eV and 25%, with differences under 50% off and 85% right in sign). Trends between faces are barely tested. No measured case had a halogen, a precursor or a large ligand, or was on Mo or a compound.", "A random 75 early fragments were searched again, about three times as hard and from another seed. In rev-vdW-DF2 that found a state over 0.1 eV lower (3% of a mean formation energy) in 6 of them, by at most 0.8 eV. The larger ones among them had had about 50 to 65 starts on PET-MAD, where later ones have 112."], "first_starts_that_became_something_else_on_PET-MAD": {"acac* + O*": 17, "cyclo[C(CH3)(O)CH(C(CH3)(O))O]*": 2, "CH3C(O)CHOC(CH3)O*": 2, "cyclo[C(CH3)(O)CHC(CH3)(O)O]*": 1, "others": 1}, "formation_energy_eV": {"reaction": "5 CH4(g) + 3 H2O(g) → CH3C(O)2CHC(CH3)O* + 9.5 H2(g)", "rev-vdW-DF2": 5.24, "r²SCAN+rVV10": 5.57, "optB88-vdW": 5.03, "RPBE": 8.06, "range": "3.03 eV, 51% of their mean size (0.54 eV without RPBE)", "signs": "agree"}, "in_rev-vdW-DF2": {"bonded": "C to 1 Rh (×2); O to 1 Rh (×3)", "bonds_to_the_slab_Å": {"C5–Rh(s)": [2.52], "O6–Rh(s)": [2.06], "C7–Rh(s)": [2.13], "O14–Rh(s)": [1.95], "O15–Rh(s)": [1.96]}, "own_bonds_Å": {"C1–C5": 1.51, "C5–O6": 1.3, "C5–C7": 1.44, "C7–C9": 1.54, "C9–C10": 1.53, "C9–O14": 1.4, "C9–O15": 1.42}, "bader_charge_e": -1.06, "bader_charges_e": {"C1": 0.0, "C5": 0.69, "O6": -1.04, "C7": -0.1, "C9": 0.99, "C10": 0.03, "O14": -0.91, "O15": -0.9}, "work_function_eV": {"clean": 5.43, "with_it": 4.91}, "d_band_centre_of_the_bonded_atoms_when_clean_eV": -1.77, "largest_move_of_a_slab_atom_Å": 0.13, "wavenumbers_cm-1": "56 85 90 111 173 191 203 223 224 286 322 347 369 481 490 552 568 589 646 786 809 871 893 917 967 978 1043 1054 1102 1156 1315 1329 1334 1343 1395 1411 1420 1428 2896 2947 2952 3005 3029 3036 3038", "poses_and_their_eV_above_it_on_the_structures_mesh": [["C to 1 Rh (×2); O to 1 Rh (×2); O to 2 Rh", -0.01], ["C to 1 Rh (×2); O to 1 Rh (×3)", 0.0], ["O to 1 Rh (×3); C to 1 Rh", 0.06], ["C to 1 Rh (×2); O to 2 Rh (×2); O to 1 Rh", 0.07], ["O to 1 Rh (×3); C to 1 Rh", 0.12]], "structure_Å": "C1 0.00 0.00 3.00; H2 -0.82 0.73 2.99; H3 0.27 -0.23 4.04; H4 -0.33 -0.95 2.54; C5 1.25 0.53 2.33; O6 2.18 -0.35 2.10; C7 1.44 1.95 2.21; H8 0.61 2.53 2.64; C9 2.78 2.65 2.49; C10 3.02 2.76 4.00; H11 3.11 1.75 4.44; H12 3.96 3.31 4.17; H13 2.20 3.30 4.48; O14 3.87 1.97 1.94; O15 2.70 3.97 1.98; Rh(s) 1.04 1.72 0.13; Rh(s) 2.43 -0.62 0.08; Rh(s) 3.82 1.70 0.01; Rh(s) 2.41 4.09 0.05"}, "run_times": ["a search for a fragment's poses with the learned potential PET-MAD (79 atoms): 432 s on 16 vCPUs (AMD EPYC).", "relaxations with a learned potential, and not DFT (79 atoms): 22 s on one shared H100.", "rev-vdW-DF2 relaxation of a slab, 6 runs (64 to 79 atoms): 27 to 110 s each on 16 vCPUs (AMD EPYC).", "rev-vdW-DF2 single point on a slab, with a search for lower electronic states, 4 runs (64 to 79 atoms): 18 to 277 s each on 16 vCPUs (AMD EPYC).", "r²SCAN+rVV10 single point on a slab, with a search for lower electronic states, 2 runs (64 to 79 atoms): 101 to 150 s each on 16 vCPUs (AMD EPYC).", "optB88-vdW single point on a slab, with a search for lower electronic states, 2 runs (64 to 79 atoms): 40 to 50 s each on 16 vCPUs (AMD EPYC).", "RPBE single point on a slab, with a search for lower electronic states, 2 runs (64 to 79 atoms): 29 to 41 s each on 16 vCPUs (AMD EPYC).", "rev-vdW-DF2 force constants of an adsorbate by finite differences in the DFT code, 3 runs (79 atoms): 380 to 532 s each on 16 vCPUs (AMD EPYC)."]}